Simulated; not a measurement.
{"formula": "SrCaSi", "space_group": "P-62m", "property": "plasma frequency and Fermi velocity", "method": {"name": "r²SCAN", "program": "The DFT code and BoltzTraP2 26.3.1", "known_error": "In our tests on 28 metals, its plasma frequencies missed the measured ones by 13% in the median and were mostly too high, most of all in the magnets Fe and FeSn, at 1.7 and 2.6 times the measured."}, "caution": "Some of these results are doubtful; see the notes after them.", "structure": {"cell": {"a": 8.069, "c": 4.841}, "sites": [["Sr", "3f", 0.4188, 0, 0], ["Ca", "3g", 0.7434, 0, 0.5], ["Si", "1a", 0, 0, 0], ["Si", "2d", "1/3", "2/3", 0.5]], "relaxed_in": "r²SCAN", "starting_structure": "a calculated one from the Open Quantum Materials Database"}, "values": {"plasma_frequency_eV": null, "rms_fermi_velocity_1e5_m_per_s": null, "resistivity_times_mean_free_path_1e-16_ohm_m2": null}, "ground_state": {"method": "r²SCAN", "program": "dft", "energy_above_hull_meV_per_atom": 41, "magnetic_order": "none"}, "notes_on_the_results": {"notes": ["BoltzTraP2 interpolated the bands from 3024 irreducible k-points. The sums over the Fermi surface are at 300 K, without spin–orbit coupling. The plasma frequency is Drude's, unscreened. All electrons are taken to have one mean free path λ, which isn't calculated. Correlations that make electrons heavier are left out. The figures below failed a check, so they are only a guide, and aren't given as values.", "The plasma frequency is 0.06 eV in the ab plane and 0.39 along c, with a root mean square of 0.23. The root-mean-square velocity is 4.43 × 10⁵ m/s. On their own k-mesh, these sums have 0.003 states per eV and atom at the Fermi level.", "The resistivity times λ is 23000 × 10⁻¹⁶ Ω m² in the ab plane and 2000 along c, with a harmonic mean of 5000. A product of over 999 isn't given as a value, since it is only rough, and the k-mesh's noise can make it far too low.", "With under 0.02 states per eV and atom at the Fermi level the sums are unsure, since the k-meshes may miss or misjudge such small pockets of carriers. The valence and conduction bands overlap by next to nothing, if at all, so the number of carriers depends strongly on the temperature.", "A plasma frequency under 0.2 eV may be mostly the k-mesh's noise.", "The remaining notes are on the crystal's structure and ground state.", "The crystal lies 41 meV per atom above another structure of this formula, a measured one (COD 1528697) in space group Pnma.", "The ground state's bands, in r²SCAN, touch or overlap only slightly, and that functional can close a real gap."]}, "run_times": {"this_property": ["r²SCAN single point with band energies (9 atoms, 200 k-points, bands at 42 k-points): 17 s on 4 vCPUs (AMD EPYC).", "r²SCAN single point with band energies, 11 runs (9 atoms, 200 k-points): from 5 s (bands at 80 k-points) to 57 s (bands at 1,512 k-points) on 16 vCPUs, summing to 3.3 min.", "BoltzTraP2, band interpolation and Boltzmann transport, 6 runs (9 atoms, 4 bands): from 2 s (80 irreducible k-points) to 76 s (3,024 irreducible k-points) on 4 vCPUs (Intel Xeon), summing to 97 s.", "Together these used 60 vCPU-minutes."]}}